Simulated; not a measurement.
{"formula": "CdPu4O12", "space_group": "C2/m", "property": "electric field gradients and quadrupole couplings", "method": {"name": "r²SCAN+U (U = 1 eV on Pu)", "program": "dft", "known_error": "In our tests on 74 crystals, none a known magnet or with a U, 83 quadrupole couplings lay typically 10% from the measured ones, but small ones can be far off, and in four salts with nearly degenerate d orbitals Fe's Mössbauer splittings were mostly 1.6 to 3 times too large."}, "notes": ["The gradients are for atoms at rest. Vzz is the tensor's principal value of largest size. A coupling is the size of eQVzz/h, for the isotope's tabulated quadrupole moment Q (Stone, IAEA, INDC(NDS)-0833, 2021). A site's number counts its element's sites in the structure's order.", "Spin–orbit coupling is left out, which can move the gradients at and beside Pu. In our tests it moved some heavy elements' by next to nothing, and Bi's in Bi₂Se₃ by over half.", "The gradients are those of the magnetic state, whose order, uneven filling of the orbitals or slight distortion can give a site a gradient or an asymmetry that the structure's symmetry forbids. Where it makes a site's atoms differ, the largest is given. An NQR line leaves out the hyperfine field of that order, which would split it.", "The remaining notes are on the crystal's structure and ground state.", "r²SCAN+U can choose the wrong magnetic order, or give one to a crystal that really has none.", "With a U, an order of the f orbitals can distort a crystal far more than it really does."], "caution": "Some of these results are doubtful; see the notes after them.", "values": {"sites": {"Cd": {"Vzz_1e21_V_per_m2": 25.4, "asymmetry": 0.6}, "Pu1": {"Vzz_1e21_V_per_m2": null}, "Pu2": {"Vzz_1e21_V_per_m2": null}, "O1": {"Vzz_1e21_V_per_m2": -4.28, "asymmetry": 0.26, "Vzz_axis": "at 72° to its shortest bond (to Cd)", "isotope": "17O", "quadrupole_coupling_size_MHz": 2.65, "highest_NQR_line_MHz": 0.784}, "O2": {"Vzz_1e21_V_per_m2": -5.46, "asymmetry": 0.17, "Vzz_axis": "at 83° to its shortest bond (to Pu)", "isotope": "17O", "quadrupole_coupling_size_MHz": 3.38, "highest_NQR_line_MHz": 1.01}, "O3": {"Vzz_1e21_V_per_m2": 5.46, "asymmetry": 0.26, "Vzz_axis": "towards a neighbouring Pu", "isotope": "17O", "quadrupole_coupling_size_MHz": 3.38, "highest_NQR_line_MHz": 1.0}, "O4": {"Vzz_1e21_V_per_m2": 4.79, "asymmetry": 0.3, "Vzz_axis": "towards a neighbouring Pu", "isotope": "17O", "quadrupole_coupling_size_MHz": 2.97, "highest_NQR_line_MHz": 0.875}}}, "structure": {"cell": {"a": 11.417, "b": 8.254, "c": 8.174, "beta": 133.85}, "sites": [["Cd", "2a", 0, 0, 0], ["Pu", "4e", 0.25, 0.25, 0], ["Pu", "4f", 0.25, 0.25, 0.5], ["O", "4i", 0.1795, 0, 0.9818], ["O", "4i", 0.1927, 0, 0.3927], ["O", "8j", 0.0368, 0.2925, 0.3322], ["O", "8j", 0.2062, 0.292, 0.183]], "relaxed_in": "r²SCAN+U (U = 1 eV on Pu)", "starting_structure": "a calculated one from the Alexandria database"}, "ground_state": {"method": "r²SCAN+U", "program": "dft", "energy_above_hull_meV_per_atom": 167, "magnetic_order": "ferromagnetic"}, "notes_on_the_results": {"notes": ["In 10²¹ V/m², Vzz comes out as −66.0 (asymmetry 0.13) at Pu1 and +92.2 (asymmetry 0.53) at Pu2. That isn't given as a value, since the f shell may be partly filled, and this calculation can't be relied on for which of its orbitals are filled.", "By Löwdin's projections, O2's p orbital along the axis of Vzz holds 1.68 electrons, and the two across it 1.56 each on average; O3's p orbital along the axis of Vzz holds 1.42 electrons, and the two across it 1.56 each on average; O4's p orbital along the axis of Vzz holds 1.45 electrons, and the two across it 1.60 each on average. These counts move charge from anions to cations, so they compare only between sites with like neighbours, and to about 0.03 electron. In our tests an imbalance of under 0.2 electron followed the gradient poorly.", "The remaining notes are on the crystal's structure and ground state.", "The crystal's relaxation began in space group Immm with 17 atoms in the primitive cell, and didn't keep that symmetry.", "The ground state's moments on plutonium are the spins alone, without the orbital moments that spin–orbit coupling brings. The real moments on plutonium, and their order, may be quite different, or they may vanish.", "The electrons with a U may settle in several states, and this is the lowest that a search found in this cell."]}, "run_times": {"this_property": ["r²SCAN+U single point with electric field gradients (17 atoms, 192 k-points, spin-polarised): 2.6 min on 16 vCPUs (Intel Xeon).", "r²SCAN+U single point (17 atoms, 192 k-points, spin-polarised): 3.4 min on 16 vCPUs (Intel Xeon).", "Together these used 97 vCPU-minutes."]}}